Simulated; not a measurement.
{"formula": "MoSeS", "space_group": "R3m", "property": "electronic permittivity and Born charges", "method": {"name": "HSE06 perturbation theory, with the ions held, on the structure from r²SCAN+rVV10", "program": "dft", "known_error": "In our tests of HSE06 on 19 crystals without moments, the electronic permittivity was typically 2% from the measured one, and at worst 35% too low."}, "notes": ["The indices and the reflectance, at normal incidence, hold well below the gap and above the vibrations, and the polarisability is by Clausius and Mossotti's relation. A single permittivity is a mean over directions, and the single index and the reflectance follow from the mean electronic permittivity. The principal indices are listed lowest first, and the birefringence is their spread.", "Tensors have x along a and y in the plane of a and b, and a Born tensor is that of the atom at its site's listed position, with a row for each direction of the field.", "The structure's stability wasn't tested in HSE06."], "caution": "Some of these results are doubtful; see the notes after them.", "values": {"electronic_permittivity": 12.2, "refractive_index": 3.49, "principal_refractive_indices": [2.474, 3.9, 3.9], "birefringence": 1.426, "reflectance_below_the_gap": 0.308, "electronic_polarisability_Å3_per_formula_unit": 10.8, "electronic_permittivity_tensor": [[15.2, 0, 0], [0, 15.2, 0], [0, 0, 6.12]], "born_charges_e": [{"site": "Mo", "mean": -1.15, "tensor": [[-1.4, 0, 0], [0, -1.4, 0], [0, 0, -0.63]]}, {"site": "Se", "mean": 0.81, "tensor": [[0.97, 0, 0], [0, 0.97, 0], [0, 0, 0.48]]}, {"site": "S", "mean": 0.34, "tensor": [[0.43, 0, 0], [0, 0.43, 0], [0, 0, 0.15]]}]}, "structure": {"cell": {"a": 3.24, "c": 19.014}, "sites": [["Mo", "3a", 0, 0, 0], ["Se", "3a", 0, 0, 0.4223], ["S", "3a", 0, 0, 0.2534]], "relaxed_in": "r²SCAN+rVV10", "starting_structure": "a calculated one from the Open Quantum Materials Database"}, "ground_state": {"method": "r²SCAN+rVV10", "program": "dft", "energy_above_hull_meV_per_atom": 7, "magnetic_order": "none"}, "notes_on_the_results": {"notes": ["Where the gap without exact exchange is narrow or closed, as it is here, HSE06's electronic permittivity can be far off.", "The remaining notes are on the crystal's structure and ground state.", "At its size, the gap in r²SCAN+rVV10 is typically 20 to 40% too narrow, by our tests, and can be under half the real one."]}, "run_times": {"this_property": ["HSE06 single point (3 atoms, 100 k-points): 4 s on 16 vCPUs (AMD EPYC).", "HSE06 DFPT permittivity and Born charges with their ground state (3 atoms, 100 k-points): 2.3 min on 16 vCPUs (AMD EPYC).", "HSE06 DFPT permittivity and Born charges with their ground state (3 atoms, 432 k-points, 576-point k-mesh for the field's response in a reduced basis, 48-point k-mesh for the exact exchange in that response): 5.8 min on 32 vCPUs (AMD EPYC).", "Together these used 3.7 vCPU-hours."]}}